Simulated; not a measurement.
{"formula": "YScO2Se", "space_group": "P2_1/m", "property": "point defect", "of": {"defect": "Se on O's site", "site": ["O", "2e", 0.9691, 0.25, 0.1038]}, "method": {"name": "HSE06 supercell at one k-point, with the atoms held where r²SCAN left them after a search in PBEsol, and corrected for its size", "program": "VASP 6.6.1, with our DFT code for the band gap and the permittivities, and pydefect 0.10.1 for the correction"}, "notes": ["The remaining notes are on the crystal's structure and ground state.", "The gap in r²SCAN is typically 20 to 30% too narrow, by our tests."], "caution": "Some of these results are doubtful; see the notes after them.", "values": {"host_band_gap_eV": 3.25, "stable_charges": [2, 0], "transition_levels": [{"charges": "+2/0", "above_valence_band_eV": 1.43, "below_conduction_band_eV": 1.82}]}, "structure": {"cell": {"a": 6.378, "b": 3.935, "c": 7.322, "beta": 110.66}, "sites": [["Y", "2e", 0.1879, 0.25, 0.4343], ["Sc", "2e", 0.1562, 0.25, 0.9269], ["O", "2e", 0.9691, 0.25, 0.1038], ["O", "2e", 0.9861, 0.25, 0.6333], ["Se", "2e", 0.5328, 0.25, 0.2551]], "relaxed_in": "r²SCAN", "starting_structure": "a calculated one from the Alexandria database"}, "ground_state": {"method": "r²SCAN", "program": "our DFT code", "energy_above_hull_meV_per_atom": 5, "magnetic_order": "none"}, "notes_on_the_results": {"notes": ["Charges from +4 to −2 were calculated, in a supercell of 60 atoms whose images lie 10.1 Å apart. There, at one mean-value k-point, away from Γ, VASP relaxed 27 defect structures with PBEsol, and then, with r²SCAN, the best at each charge that the defect held. A relaxation stops, often at its first step in the second functional, once it is predicted to gain under 4 meV more in the first or 8 meV in the second, and that gain is counted. One that runs out of steps may have up to 50 meV left. The size correction (after Kumagai and Oba) uses a static permittivity of 11 to 21 by axis. Of two sites it is on the one that is lowest at a charge of 0, by 1.06 eV in PBEsol. Its other charges were started only there, and on another site its levels may differ.", "VASP then ran HSE06 on five of the defect's structures and on the perfect cell, with the atoms held. Those are the states that were stable in r²SCAN or might become so, and the hybrid hasn't tested any other charge. The valence-band top is the perfect cell's highest level, moved by r²SCAN's step from its k-point to the true top, and the gap of 3.2 eV is HSE06's by our DFT code.", "As the Fermi level rises through the gap, the defect's charge goes from +2 to 0. (+2/0) lies 1.43 eV above the valence-band top and 1.82 eV below the conduction-band bottom. It takes more than one electron at once (negative U), and there the charge +1 lies 0.53 eV higher. No negative state was found to be stable in the gap.", "Counting from the valence-band top, the study from r²SCAN's energies, in the same gap, has (+2/0) at 1.36 eV.", "At a charge of 0, it has 3 Sc at 2.46 to 2.49 Å, 4 O at 2.80 to 2.98 Å and 1 Y at 2.82 Å, where O had 3 Sc at 2.05 to 2.11 Å, 1 Y at 2.33 Å and 4 O at 2.60 to 2.70 Å, and lies 0.7 Å off the site. At a charge of +2, it has 2 Se at 2.45 to 2.98 Å, 2 Sc at 2.78 to 2.97 Å and 1 Y at 2.89 Å, where O had 3 Sc at 2.05 to 2.11 Å and 1 Y at 2.33 Å (of which 1 Y is now 5.47 Å away and 2 Sc are now 3.68 to 4.06 Å away), and lies 3.0 Å off the site, and one Se atom has moved 1.2 Å off its site.", "At a charge of +2 it has moved so far that it is really an interstitial beside a vacancy. An electron that might trap itself beside it wasn't sought. Only the nearest neighbours are listed, so longer bonds may be left out.", "HSE06 often makes so wide a gap too narrow, by a few tenths of an eV or, in the widest, by over 2 eV, so levels may lie further from one edge or both than is given, and one just inside the true gap may be missed."], "on_the_method": {"known_error": "This sort of defect wasn't checked systematically, but donors' levels deeper than 0.1 eV were 0.3 eV from measured ones on average, and anion vacancies' 0.5 eV."}}, "run_times": {"this_property": ["Our DFT code, r²SCAN single point (10 atoms, 54 k-points): 9 s on 4 vCPUs (AMD EPYC).", "Our DFT code, HSE06 single point with band energies (10 atoms, 54 k-points, bands at 3 k-points): 46 s on 16 vCPUs (AMD EPYC).", "Our DFT code, r²SCAN single point with band energies (10 atoms, 120 k-points, bands at 4 k-points): 12 s on 4 vCPUs (AMD EPYC).", "Our DFT code, r²SCAN DFPT Γ-point phonons, permittivity and Born charges with their ground state (10 atoms, 54 k-points, further k-points of its own for the field's response): 26 s on 16 vCPUs (AMD EPYC).", "pydefect, finite-size charge corrections, 33 runs: 2 to 4 s each on 4 vCPUs, summing to 75 s.", "Its runs, timed or not, include those on the perfect crystal, and the semilocal search for the defect's structures."]}}